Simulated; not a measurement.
{"material": "Hf0.5Zr0.5O2 with Be on 3.12% of the cation sites and compensating vacancies on 1.56% of the O sites, as a (001) film at -2% biaxial strain", "wanted": "its permittivity, stiffness and piezoelectric constants", "series": ["Hf0.5Zr0.5O2 with 1 X on cation sites and 1 anion vacancy, in a cell of 32 formula units, as a (001) film at -2% strain: the element X changes", "Hf0.5Zr0.5O2 with 1 Be on cation sites and 1 anion vacancy, in a cell of 32 formula units, as a (001) film: the strain changes", "Fluorite oxides with 1 Be on cation sites and 1 anion vacancy, in a cell of 32 formula units, as a (001) film at -2% strain: the host changes"], "method": "Plane-wave PAW DFT in our DFT code, at 0 K, in a neutral periodic cell of 32 formula units, Zr16Hf15BeO63, with a smooth cutoff centred at 570 eV (510 in HSE06). Structures were searched with the learned potential PET-MAD, and relaxed on the forces of r²SCAN+rVV10. The cations are in one fixed quasi-random arrangement. Vacancies and guest anions are on the lowest sites that a search of each stress-free phase found. The search for the tetragonal phase leans against forms in which Hf and Zr lose their eighth bond, so such a form can lie lower. The film is a bulk cell with no surfaces, whose plane is held at this strain from the same composition's stress-free polar phase (positive is tensile). It can stretch and shear out of that plane. The other phases are clamped to that plane, each in the lowest of the orientations that fit it best. One that wasn't found may last in an orientation that fits less well. Values in r²SCAN, PBEsol and LDA are each relaxed again in that functional, on its own lattice. Gaps are between the last filled and the first empty level on four k-points that include Γ, after a search for lower electronic states, and HSE06's are on the r²SCAN+rVV10 structures. Optical permittivities and Born charges are by perturbation theory, on k-points that our DFT code refines. The ions' harmonic response, the stiffness and the Berry phases are by finite differences on the k-point (¼, ¼, ¼).", "definitions": "Permittivities are relative and at fixed strain, stiffnesses are at fixed field, and piezoelectric constants are the proper ones. All are those of one domain, with no part from moving walls, hopping defects or a change of phase. Axes 1, 2 and 3 are x, y and z, which lie along or near each cell's a, b and c. In the polar phase a is the long axis, and c points along the polarisation as counted from the fluorite structure. The tetragonal phase has a cell like the fluorite's, and its fourfold axis is that of its largest shift, which is usually a. d33f is along the normal of the film, with the plane across it clamped. A mean is a third of the trace. Stiffnesses are the slopes of the stress in the strained state, and C13 is that of σ3. The effective polar frequency is that at which one vibration with all the Born charges' strength would give the ions' part of the permittivity. The shifts are means along axis 3, for a field or a strain along it, and linearity is tested only there. Coordinations are Hoppe's effective ones.", "known_errors": ["Mean errors of r²SCAN+rVV10 against measurements at room temperature, with marks that were set beforehand: monoclinic and polar fluorites' static permittivity, 17% on 4 values (mark 25%); bulk yttria-stabilised zirconia's static permittivity, 21% on 4 values (mark 20%) and 44% on 1 change with doping, which misses; doped tetragonal and cubic films' static permittivity, 41% on 6 values (mark 25%), which misses; yttria-stabilised zirconia's optical permittivity, 9% on 1 value (mark 10%).", "For HfO2 and its alloys alone, the sizes were off by these amounts: static permittivity −31 to +145% (8 values).", "For ZrO2 and its alloys alone, the sizes were off by these amounts: static permittivity −11 to +27% (6 values); optical permittivity +9% (1 value).", "Laboratories differ by up to about half on these permittivities. Stiffnesses, piezoelectric constants, strained films and uncompensated vacancies weren't checked against measurements.", "Against denser k-meshes, in one or two doped cells, the semilocal permittivities, stiffnesses and e33 moved by 0.2% at most, and the shears' e by under 2%, but the one k-point splits tetragonal HfO2's two equal principal values by up to 6%.", "In 16 polar cells VASP, along our DFT code's patterns of shifts, differed on average by 2.9% in the ions' part of ε33, 3.7% in e33 and 0.6% in C33.", "In 3 doped hafnias, the standard deviation between two or three quasi-random arrangements was 0 to 2% in the monoclinic phase's mean static permittivity, 1 to 5% in the polar one's, 18 to 39% in the tetragonal one's and 7 to 43% in e33.", "In 5 doped zirconias, the standard deviation between two or three quasi-random arrangements was 0 to 1% in the monoclinic phase's mean static permittivity, 1 to 10% in the polar one's, 2 to 7% in the tetragonal one's and 3 to 32% in e33."], "doubts": ["Some of these results are doubtful; see the notes after them."], "phases": {"polar orthorhombic (Pca2₁)": {"mean_static_permittivity": {"r²SCAN+rVV10": 21.4, "r²SCAN": 21.8, "PBEsol": 22.6, "LDA": 21.9}, "static_permittivity_normal_to_the_film": {"r²SCAN+rVV10": 23.8, "r²SCAN": 24.2, "PBEsol": 24.7, "LDA": 24.2}, "static_permittivity_11_22_33": {"r²SCAN+rVV10": [18.3, 22.1, 23.8], "r²SCAN": [18.7, 22.6, 24.2], "PBEsol": [19.4, 23.8, 24.7], "LDA": [18.6, 22.8, 24.2]}, "mean_optical_permittivity": {"r²SCAN+rVV10": 4.83, "r²SCAN": 4.8, "PBEsol": 5.25, "LDA": 5.25}, "e33_C_per_m2": {"r²SCAN+rVV10": -0.95, "r²SCAN": -0.7, "PBEsol": -0.92, "LDA": -1.34}, "e31_C_per_m2": {"r²SCAN+rVV10": -0.8, "r²SCAN": -0.84, "PBEsol": -0.8, "LDA": -0.78}, "e32_C_per_m2": {"r²SCAN+rVV10": -1.77, "r²SCAN": -1.64, "PBEsol": -1.73, "LDA": -1.97}, "e15_C_per_m2": {"r²SCAN+rVV10": -0.06, "r²SCAN": -0.05, "PBEsol": -0.06, "LDA": -0.08}, "e24_C_per_m2": {"r²SCAN+rVV10": 0.81, "r²SCAN": 0.81, "PBEsol": 0.84, "LDA": 0.87}, "d33f_pm_per_V": {"r²SCAN+rVV10": -2.44, "r²SCAN": -1.78, "PBEsol": -2.49, "LDA": -3.69}, "C11_C22_C33_GPa": {"r²SCAN+rVV10": [424, 386, 401], "r²SCAN": [415, 390, 403], "PBEsol": [405, 368, 383], "LDA": [424, 374, 392]}, "C23_C13_C12_GPa": {"r²SCAN+rVV10": [137, 127, 183], "r²SCAN": [140, 123, 179], "PBEsol": [132, 123, 175], "LDA": [131, 130, 184]}, "C44_C55_C66_GPa": {"r²SCAN+rVV10": [90, 88, 132], "r²SCAN": [89, 85, 129], "PBEsol": [83, 81, 124], "LDA": [87, 82, 129]}, "gap_eV": {"r²SCAN+rVV10": 4.31, "r²SCAN": 4.36, "PBEsol": 3.86, "LDA": 3.83, "HSE06": 5.48}, "lattice_constants_A": {"r²SCAN+rVV10": [5.139, 4.937, 5.146], "r²SCAN": [5.156, 4.948, 5.16], "PBEsol": [5.132, 4.932, 5.141], "LDA": [5.087, 4.895, 5.101]}, "what_explains_them_in_r²SCAN+rVV10": {"angles_deg": [90.0, 90.1, 90.0], "volume_per_cation_site_A3": 32.65, "density_g_per_cm3": 8.192, "by_element": {"Be": {"coordination": 3.0, "bond_A": 1.562, "bader_charge_e": 1.76, "mean_born_charge_e": 2.02, "shift_against_O_pm_per_MV_per_cm": 0.8, "shift_against_O_pm_per_percent_of_strain": -4.79}, "Hf": {"coordination": 6.7, "bond_A": 2.112, "bader_charge_e": 2.72, "mean_born_charge_e": 5.23, "shift_against_O_pm_per_MV_per_cm": 0.73, "shift_against_O_pm_per_percent_of_strain": -0.72}, "Zr": {"coordination": 6.7, "bond_A": 2.127, "bader_charge_e": 2.68, "mean_born_charge_e": 5.31, "shift_against_O_pm_per_MV_per_cm": 0.8, "shift_against_O_pm_per_percent_of_strain": -0.79}, "O": {"coordination": 3.3, "bond_A": 2.091, "bader_charge_e": -1.36, "mean_born_charge_e": -2.62}}, "mean_stress_in_the_plane_GPa": -9.6, "anions'_mean_polar_shift_A": 0.25, "vacancies'_and_guest_anions'_sites": [{"what": "anion vacancy", "bonded_sites": ["Be", "Hf", "Zr"], "nearest_dopant_A": 2.0}], "effective_polar_frequency_per_cm": 325, "ions'_part_of_the_permittivity_33": {"linear": 19.0, "between fields of ±1 MV/cm": 19.0}, "with_the_ions_clamped": {"e33_C_per_m2": 0.63, "C33_GPa": 449}, "ions'_part_of_e33_C_per_m2": {"linear": -1.57, "between strains of ±0.5%": -1.58}}}, "tetragonal (P4₂/nmc)": {"orientation": "It has its fourfold axis in the film's plane.", "mean_static_permittivity": {"r²SCAN+rVV10": 37.6, "r²SCAN": 40.5, "PBEsol": 40.5, "LDA": 36.7}, "static_permittivity_normal_to_the_film": {"r²SCAN+rVV10": 49.5, "r²SCAN": 52.4, "PBEsol": 53.5, "LDA": 48.7}, "static_permittivity's_principal_values": {"r²SCAN+rVV10": [18.7, 39.2, 54.7], "r²SCAN": [19.2, 41.7, 60.5], "PBEsol": [20.1, 41.8, 59.5], "LDA": [20.5, 40.6, 48.9]}, "mean_optical_permittivity": {"r²SCAN+rVV10": 4.87, "r²SCAN": 4.84, "PBEsol": 5.3, "LDA": 5.33}, "gap_eV": {"r²SCAN+rVV10": 4.6, "r²SCAN": 4.57, "PBEsol": 4.08, "LDA": 4.04, "HSE06": 5.75}, "lattice_constants_A": {"r²SCAN+rVV10": [5.139, 4.937, 5.11], "r²SCAN": [5.156, 4.948, 5.127], "PBEsol": [5.132, 4.932, 5.103], "LDA": [5.087, 4.895, 5.051]}, "share_of_Hf_and_Zr_with_eight_bonds_of_those_that_vacancies_allow": {"r²SCAN+rVV10": 0.88, "r²SCAN": 0.77, "PBEsol": 0.88, "LDA": 1.0}, "what_explains_them_in_r²SCAN+rVV10": {"angles_deg": [89.9, 89.5, 90.0], "volume_per_cation_site_A3": 32.41, "density_g_per_cm3": 8.251, "by_element": {"Be": {"coordination": 3.9, "bond_A": 1.659, "bader_charge_e": 1.76, "mean_born_charge_e": 2.02, "shift_against_O_pm_per_MV_per_cm": 0.73}, "Hf": {"coordination": 6.7, "bond_A": 2.124, "bader_charge_e": 2.73, "mean_born_charge_e": 5.27, "shift_against_O_pm_per_MV_per_cm": 1.73}, "Zr": {"coordination": 6.7, "bond_A": 2.138, "bader_charge_e": 2.69, "mean_born_charge_e": 5.37, "shift_against_O_pm_per_MV_per_cm": 1.72}, "O": {"coordination": 3.3, "bond_A": 2.107, "bader_charge_e": -1.36, "mean_born_charge_e": -2.65}}, "mean_stress_in_the_plane_GPa": -8.2, "anions'_mean_tetragonal_shift_along_a_b_c_A": [0.25, 0.03, 0.04], "vacancies'_and_guest_anions'_sites": [{"what": "anion vacancy", "bonded_sites": ["Be", "Hf", "Hf", "Zr"], "nearest_dopant_A": 2.1}], "effective_polar_frequency_per_cm": 232, "ions'_part_of_the_permittivity_33": {"linear": 44.5, "between fields of ±1 MV/cm": 44.5}}}, "monoclinic (P2₁/c)": {"orientation": "It has its long axis (when stress-free) along the film's normal and its twofold axis in the film's plane.", "mean_static_permittivity": {"r²SCAN+rVV10": 17.5, "r²SCAN": 17.8, "PBEsol": 18.3, "LDA": 17.6}, "static_permittivity_normal_to_the_film": {"r²SCAN+rVV10": 15.5, "r²SCAN": 15.3, "PBEsol": 15.7, "LDA": 15.3}, "static_permittivity's_principal_values": {"r²SCAN+rVV10": [15.2, 18.5, 18.9], "r²SCAN": [15.0, 19.0, 19.2], "PBEsol": [15.5, 19.5, 19.9], "LDA": [15.1, 18.5, 19.1]}, "mean_optical_permittivity": {"r²SCAN+rVV10": 4.71, "r²SCAN": 4.66, "PBEsol": 5.09, "LDA": 5.11}, "gap_eV": {"r²SCAN+rVV10": 4.12, "r²SCAN": 4.21, "PBEsol": 3.68, "LDA": 3.65, "HSE06": 5.29}, "lattice_constants_A": {"r²SCAN+rVV10": [5.139, 4.937, 5.337], "r²SCAN": [5.156, 4.948, 5.378], "PBEsol": [5.132, 4.932, 5.354], "LDA": [5.087, 4.895, 5.296]}, "what_explains_them_in_r²SCAN+rVV10": {"angles_deg": [97.8, 90.0, 90.0], "volume_per_cation_site_A3": 33.54, "density_g_per_cm3": 7.973, "by_element": {"Be": {"coordination": 3.0, "bond_A": 1.56, "bader_charge_e": 1.76, "mean_born_charge_e": 2.02, "shift_against_O_pm_per_MV_per_cm": 0.43}, "Hf": {"coordination": 6.6, "bond_A": 2.107, "bader_charge_e": 2.71, "mean_born_charge_e": 5.17, "shift_against_O_pm_per_MV_per_cm": 0.44}, "Zr": {"coordination": 6.6, "bond_A": 2.119, "bader_charge_e": 2.67, "mean_born_charge_e": 5.23, "shift_against_O_pm_per_MV_per_cm": 0.45}, "O": {"coordination": 3.2, "bond_A": 2.085, "bader_charge_e": -1.35, "mean_born_charge_e": -2.59}}, "mean_stress_in_the_plane_GPa": -9.2, "vacancies'_and_guest_anions'_sites": [{"what": "anion vacancy", "bonded_sites": ["Be", "Hf", "Zr"], "nearest_dopant_A": 2.0}], "effective_polar_frequency_per_cm": 365, "ions'_part_of_the_permittivity_33": {"linear": 11.0, "between fields of ±1 MV/cm": 11.0}}}}, "changes": {"from": "Hf0.5Zr0.5O2 with Be on 3.12% of the cation sites and compensating vacancies on 1.56% of the O sites, as a (001) film at 0% biaxial strain", "the polar phase's static permittivity normal to the film": {"r²SCAN+rVV10": -0.3, "r²SCAN": -0.7, "PBEsol": -0.3, "LDA": 0.5, "methods_agree_on_the_sign": "no"}, "the polar phase's e33, in C/m²": {"r²SCAN+rVV10": 0.42, "r²SCAN": 0.51, "PBEsol": 0.39, "LDA": 0.18, "methods_agree_on_the_sign": "yes"}, "the polar phase's d33 with its plane clamped, in pm/V": {"r²SCAN+rVV10": 1.23, "r²SCAN": 1.46, "PBEsol": 1.18, "LDA": 0.45, "methods_agree_on_the_sign": "yes"}, "the tetragonal phase's static permittivity normal to the film, with its fourfold axis in the film's plane": {"r²SCAN+rVV10": 11.1, "r²SCAN": 12.9, "PBEsol": 13.8, "LDA": 10.3, "methods_agree_on_the_sign": "yes", "note": "In at least one method the other case's tetragonal cell is far from its pure phase."}, "the monoclinic phase's static permittivity normal to the film, with its long axis (when stress-free) along the film's normal and its twofold axis in the film's plane": {"r²SCAN+rVV10": 0.1, "r²SCAN": -0.4, "PBEsol": -0.3, "LDA": 0.1, "methods_agree_on_the_sign": "too close to tell"}}, "r²SCAN+rVV10_structure_of_the_polar_phase": {"cell_A": [[10.279, 0.0, 0.0], [0.0, 9.874, 0.0], [-0.022, 0.003, 10.293]], "fractional_positions": {"Be": "0.9774 0.9736 0.9072", "Hf": "0.9819 0.9890 0.5085; 0.0159 0.7631 0.2544; 0.9817 0.4936 0.5029; 0.0174 0.2629 0.7495; 0.7327 0.7603 0.5028; 0.7316 0.2584 0.5024; 0.5164 0.7601 0.7524; 0.5168 0.7619 0.2539; 0.4895 0.4936 0.0029; 0.4829 0.4919 0.5000; 0.5189 0.2617 0.7516; 0.2618 0.9870 0.2550; 0.2275 0.7641 0.0077; 0.2329 0.7611 0.5041; 0.2506 0.2626 0.9905", "Zr": "0.0144 0.7554 0.7532; 0.9852 0.4853 0.0039; 0.0095 0.2610 0.2669; 0.7621 0.9908 0.7517; 0.7748 0.9887 0.2464; 0.7372 0.7622 0.0062; 0.7654 0.4901 0.7547; 0.7647 0.4938 0.2511; 0.7402 0.2504 0.0064; 0.4806 0.9892 0.0044; 0.4835 0.9901 0.5017; 0.5169 0.2583 0.2529; 0.2639 0.9899 0.7557; 0.2673 0.4970 0.7503; 0.2638 0.4933 0.2467; 0.2349 0.2591 0.5014", "O": "0.8719 0.8604 0.8802; 0.8786 0.8517 0.6298; 0.8715 0.8536 0.3836; 0.8681 0.8307 0.1402; 0.9368 0.5842 0.8227; 0.8158 0.5895 0.5712; 0.9343 0.5874 0.3218; 0.8128 0.5794 0.0616; 0.8731 0.3462 0.8776; 0.8806 0.3538 0.6270; 0.8661 0.3549 0.3811; 0.8859 0.3513 0.1313; 0.9386 0.0859 0.8102; 0.8132 0.0881 0.5707; 0.9361 0.0878 0.3300; 0.8334 0.0913 0.0772; 0.6156 0.8970 0.8784; 0.6295 0.8961 0.6272; 0.6193 0.8958 0.3776; 0.6275 0.9003 0.1275; 0.6882 0.6662 0.8163; 0.5640 0.6619 0.5705; 0.6830 0.6614 0.3242; 0.5678 0.6618 0.0759; 0.6206 0.3978 0.8771; 0.6309 0.3971 0.6262; 0.6175 0.3967 0.3780; 0.6340 0.3935 0.1268; 0.6850 0.1622 0.8208; 0.5643 0.1616 0.5730; 0.6852 0.1611 0.3217; 0.5647 0.1599 0.0696; 0.3648 0.8534 0.8792; 0.3801 0.8533 0.6292; 0.3684 0.8508 0.3783; 0.3801 0.8526 0.1286; 0.4377 0.5905 0.8216; 0.3163 0.5897 0.5703; 0.4333 0.5876 0.3172; 0.3149 0.5870 0.0662; 0.3748 0.3580 0.8730; 0.3827 0.3543 0.6256; 0.3661 0.3553 0.3736; 0.3866 0.3552 0.1219; 0.4306 0.0944 0.8249; 0.3138 0.0879 0.5722; 0.4326 0.0873 0.3200; 0.3006 0.0879 0.0716; 0.1106 0.9012 0.8840; 0.1295 0.8965 0.6313; 0.1192 0.8981 0.3844; 0.1339 0.8867 0.1385; 0.1847 0.6660 0.8238; 0.0667 0.6612 0.5734; 0.1848 0.6593 0.3276; 0.0716 0.6468 0.0837; 0.1240 0.3979 0.8760; 0.1310 0.3978 0.6263; 0.1161 0.3987 0.3766; 0.1306 0.3576 0.1211; 0.1810 0.1622 0.8260; 0.0648 0.1636 0.5700; 0.1812 0.1603 0.3183"}}, "notes_on_the_results": {"doubts": ["The methods disagree widely on the polar phase's e33, in C/m²: from -1.34 to -0.7.", "In r²SCAN the tetragonal cell has distorted with the cell's own period, and only 77% of the Hf and Zr that could have eight bonds keep them. That can halve its permittivity. The other methods are in a less distorted form."]}, "run_times": ["one phase's search with PET-MAD, and its r²SCAN+rVV10 relaxations in our DFT code, 6 runs (95 atoms): 716 to 2,629 s each on 8 vCPUs (AMD EPYC).", "one phase's r²SCAN+rVV10 relaxations in our DFT code as a clamped film, with starts and steps from PET-MAD, 3 runs (95 atoms): 158 to 456 s each on 8 vCPUs (AMD EPYC, Intel Xeon).", "r²SCAN+rVV10 relaxations and responses to fields and strains, for 3 phases, in our DFT code (95 atoms): 3,008 s on 16 vCPUs (AMD EPYC).", "the phases relaxed again in r²SCAN, in our DFT code, with steps from PET-MAD (95 atoms): 908 s on 8 vCPUs (Intel Xeon).", "r²SCAN relaxations and responses to fields and strains, for 3 phases, in our DFT code (95 atoms): 2,224 s on 16 vCPUs (Intel Xeon 6975P-C).", "the phases relaxed again in PBEsol, in our DFT code, with steps from PET-MAD (95 atoms): 226 s on 8 vCPUs (AMD EPYC).", "PBEsol relaxations and responses to fields and strains, for 3 phases, in our DFT code (95 atoms): 1,427 s on 16 vCPUs (AMD EPYC).", "the phases relaxed again in LDA, in our DFT code, with steps from PET-MAD (95 atoms): 271 s on 8 vCPUs (Intel Xeon).", "LDA relaxations and responses to fields and strains, for 3 phases, in our DFT code (95 atoms): 1,355 s on 16 vCPUs (AMD EPYC).", "HSE06 single points in our DFT code, with a search for lower electronic states (95 atoms): 31 s on one H100."]}